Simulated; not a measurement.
{"material": "amorphous In₂O₃", "defect": "B in place of In", "method": "These results are calculated by density functional theory, in the hybrid HSE06 unless a key names another functional. The film is modelled by 6 periodic cells, with no surface, which were chosen from 8 for a low energy and a wide gap. First the learned potential PET-MAD-S 1.6 quenched them from the melt at about 60 K/ps, with springs to keep hot anions from pairing. r²SCAN then aged each by keeping whichever of over 100 local disturbances lowered it, and r²SCAN+rVV10 relaxed it to zero stress. Plain r²SCAN then relaxed its atoms once more. Each site is a random In atom of a cell. The film only relaxes about the defect, and isn't melted or annealed with it, so an impurity that was there during growth may be bonded otherwise. Our plane-wave PAW DFT code relaxed each charge at fixed volume and spin, first in r²SCAN (500 eV) from distorted starts and from the neighbouring charges' structures, and then in HSE06 (450 eV) from the best of those, at the k-point (¼, ¼, ¼), with Γ too for the band edges. Spin–orbit coupling and zero-point motion are left out. Charged cells have Kumagai and Oba's correction, and vertical levels that of Gake et al., both in our own code, with the film's dielectric constants from perturbation theory in r²SCAN, at Γ in one to three of its cells.", "known_error": "In our tests, mostly on vacancies, H and main-group guests in oxides and nitrides, a site's thermodynamic level in HSE06 moved by 0.05 eV in VASP at the same structures (root mean square), by 0.2 in a cell four times as large, and by 0.2 with 60% more starts, which moved a mean of six sites by 0.1. Most hardly moved, and a few by 1 eV or more. Those starts moved HSE06's vertical levels by 0.4 eV, and formation energies in both HSE06 and r²SCAN by 0.2, apart from two sites in Si₃N₄. Where we compared them, HSE06's gaps of such cells lay from about 1.5 eV under measured ones (SiO₂ and AlN) to about 1 over (Nb₂O₅), so whether a level near an edge is in a real film's gap isn't settled.", "check_against_measurements": "In HSE06, eleven vertical levels in amorphous oxides were 0.9 eV from measured absorption, photoemission and detrapping energies (root mean square), which misses our bar of 0.6, though an absorption also has the attraction that these leave out. The error in a change was 1.2 eV, against 2.1 for predicting none. HSE06's thermodynamic levels in two silicate glasses failed against redox potentials in melts: under 80% of pairs were in order, and changes were worse than predicting none. A melt compensates each charge and these cells don't, and the errors follow the defect's charge, by about 1 eV for each unit.", "definitions": "A level is the Fermi level at which two relaxed charges are equal in energy, whatever barrier lies between them. A vertical level keeps the atoms of its first charge, and has no attraction between electron and hole. Each method's edges are its own highest filled and lowest empty levels of the same cell with nothing added. They can be tail states, and they and the film's own traps can lie on the miscoordinated atoms that a fast quench leaves. U is the level at which a charge gains an electron less that at which it loses one. It is given only at sites where every carrier is on or beside the defect, and the spin on the B changes in both steps with no bond between anions made or broken, so its mean needn't be the difference of the mean levels. A carrier counts as spread if under about half of it lies in a sphere of 15 atoms' volume. So small a cell can't hold a shallow, hydrogen-like state. A state with no unpaired electron is spin-restricted. Each method has its own state of each charge, which is the lowest that it found, except that one with a spread carrier has to be 0.7 eV lower to count, and one with a carrier trapped elsewhere 0.5 eV. Charges that weren't tried can be lower, as the film itself can trap further carriers. A bond is any contact within 0.45 Å of the covalent radii's sum that no third atom bridges at over 80°. Formation energies have the Fermi level at the method's own valence edge, and exchange atoms with α-rhombohedral B and tetragonal In. They leave out what the glass itself gained, where undoing the defect shows a gain. If the B held all the change, its formal valence would be the charge plus 3. An atom's spin or share is that in its Voronoi cell.", "charges_tried": ["+1", "0", "−1"], "site": "2 of 6", "place_angstrom": [1.24, 9.05, 1.87], "bonds_of_the_In_that_was_there_in_r2scan": "O at 2.09, O at 2.10, O at 2.22, O at 2.25, O at 2.28, O at 2.28 Å", "the_host_cells_atoms_by_number_of_bonds_in_r2scan": {"In": {"5": 19, "6": 22, "7": 1}, "O": {"3": 18, "4": 45}}, "structure_before_relaxing_made_from_the_r2scan_host": {"lattice_angstrom": [[11.011, 0.068, -0.165], [0.068, 11.144, -0.133], [-0.165, -0.133, 11.095]], "positions_angstrom": {"In1": [7.03, -0.02, 6.07], "In2": [4.35, 1.04, 2.38], "In3": [1.5, 3.74, 6.11], "In4": [4.07, 0.59, 5.66], "In5": [9.76, 1.9, 5.85], "In6": [2.06, 3.99, 1.46], "In7": [8.96, 6.76, 9.19], "In8": [4.43, 3.68, 4.16], "In9": [1.28, 1.37, 3.25], "In10": [10.32, 9.56, 10.02], "In11": [4.22, 0.92, 9.65], "In12": [7.34, 2.62, 3.41], "In13": [8.69, 1.76, 9.04], "In14": [-0.02, 4.13, 9.11], "In15": [7.25, 8.34, 1.1], "In16": [4.7, 8.83, 3.57], "In17": [3.18, 4.11, 9.5], "In18": [10.09, 4.4, 3.82], "In19": [7.63, 0.73, 0.72], "In20": [4.25, 5.98, 6.35], "In21": [1.49, 9.85, 4.96], "In22": [9.9, 9.94, 6.85], "In23": [6.92, 6.03, 3.45], "In24": [5.56, 6.45, 9.33], "In25": [1.92, 6.56, 4.07], "In26": [0.68, 6.75, 7.15], "In27": [6.13, 3.58, 0.26], "In28": [6.62, 7.95, 6.31], "In29": [1.81, 6.92, 10.54], "In30": [9.26, 10.92, 3.19], "In31": [5.74, 3.12, 7.5], "In32": [9.79, 3.22, 0.81], "In33": [9.64, 7.81, 4.27], "In34": [10.13, 6.5, 1.19], "In35": [7.06, 9.64, 9.37], "In36": [8.12, 4.97, 6.66], "In37": [1.43, 0.95, 7.62], "In38": [1.14, 0.89, 10.77], "In39": [4.53, 5.98, 1.22], "In40": [3.15, 8.77, 7.74], "In41": [4.33, 9.76, 0.11], "O42": [5.11, 10.19, 2.05], "O43": [9.52, 5.24, 10.54], "O44": [8.65, 11.01, 9.92], "O45": [2.85, 0.16, 3.95], "O46": [2.54, 7.28, 6.13], "O47": [4.61, 4.86, 8.09], "O48": [2.59, 8.57, 3.64], "O49": [8.52, 7.2, 2.42], "O50": [8.08, 10.14, 1.71], "O51": [0.18, 7.49, 3.02], "O52": [2.35, 1.99, 9.32], "O53": [7.79, 3.33, 7.94], "O54": [5.53, 1.05, 7.16], "O55": [5.88, -0.08, 10.57], "O56": [8.72, 9.61, 4.87], "O57": [3.71, 6.19, 10.29], "O58": [3.35, 0.65, 0.51], "O59": [6.16, 1.99, 1.69], "O60": [5.39, 7.1, 4.83], "O61": [9.91, 8.45, 8.28], "O62": [7.83, 2.53, 10.87], "O63": [9.98, 5.62, 7.68], "O64": [8.27, 4.38, 2.69], "O65": [6.4, 5.63, 0.02], "O66": [8.12, 6.62, 5.2], "O67": [0.27, 2.66, 4.56], "O68": [1.69, 4.87, 7.91], "O69": [3.0, 2.7, 2.93], "O70": [0.55, 10.55, 0.57], "O71": [0.06, 2.7, 7.42], "O72": [5.48, 9.96, 5.2], "O73": [7.41, 9.51, 7.35], "O74": [1.59, 7.82, 8.71], "O75": [5.72, 7.46, 2.23], "O76": [2.99, 4.85, 5.04], "O77": [5.36, 1.8, 4.26], "O78": [8.74, 3.63, 5.21], "O79": [0.32, 10.54, 3.27], "O80": [2.81, 2.13, 6.41], "O81": [2.68, 5.85, 2.25], "O82": [4.92, 7.66, 7.63], "O83": [0.08, 0.13, 6.09], "O84": [0.31, 5.56, 5.18], "O85": [8.73, 0.65, 7.25], "O86": [5.87, 4.4, 5.75], "O87": [5.76, 8.32, 10.48], "O88": [10.94, 4.69, 1.92], "O89": [8.12, 1.07, 4.62], "O90": [10.43, 2.46, 10.0], "O91": [9.04, 1.66, 2.17], "O92": [0.21, 7.83, 0.25], "O93": [3.97, 3.93, 0.47], "O94": [3.68, 10.12, 9.2], "O95": [0.08, 8.41, 5.86], "O96": [0.82, 2.22, 1.38], "O97": [8.41, 8.28, 10.51], "O98": [1.36, 4.76, 10.62], "O99": [7.26, 6.47, 7.96], "O100": [0.39, 10.95, 8.88], "O101": [2.91, 8.42, 0.78], "O102": [5.14, 2.74, 9.5], "O103": [5.55, 4.65, 2.72], "O104": [2.72, 10.44, 6.56], "B105": [1.24, 9.05, 1.87]}}, "gap_in_hse06_ev": 2.09, "gap_in_r2scan_ev": 1.08, "levels": [{"charges": "+1/0", "above_valence_edge_in_hse06_ev": 0.82, "below_conduction_edge_in_hse06_ev": 1.27, "above_valence_edge_in_r2scan_ev": 0.18, "notes_on_hse06": ["Here a carrier lies mainly on the film's atoms beyond the defect's first neighbours at charge +1, in a trap that the film has anyway or that the defect made."]}, {"charges": "0/−1", "above_valence_edge_in_hse06_ev": null, "below_conduction_edge_in_hse06_ev": null, "notes_on_hse06": ["Here there is no value, as a carrier is spread over the cell at charge −1."]}], "states_in_hse06": [{"charge": "+1", "unpaired_electrons": 1, "carriers": "some trapped elsewhere in the film", "lowest_of_the_charges_tried_at_fermi_levels": "below 0.82 eV", "formation_energy_in_r2scan_ev": -1.15, "correction_included_in_hse06_ev": -0.08, "bonds_of_the_added_B": "O at 1.35, O at 1.35, O at 1.43 Å", "atoms_with_most_spin": [{"atom": "O48", "spin": 0.5, "from_the_added_atom_angstrom": 3.8, "bonds": "In at 2.12, In at 2.13, In at 2.16 Å"}, {"atom": "O46", "spin": 0.48, "from_the_added_atom_angstrom": 5.9, "bonds": "In at 2.18, In at 2.25, In at 2.27, In at 2.43 Å"}], "other_minima": [{"uncorrected_energy_over_this_in_hse06_ev": 0.38, "unpaired_electrons": 1}, {"uncorrected_energy_over_this_in_hse06_ev": 0.73, "unpaired_electrons": 1, "carriers": "on or beside the defect"}], "unpaired_electrons_tried_in_either_method": [1], "starts": {"HSE06": 4, "r²SCAN": 12}, "largest_force_ev_per_angstrom": 0.029, "relaxed_positions_of_atoms_that_moved_over_0.15_angstrom": {"In7": [9.0, 6.89, 9.13], "In10": [10.23, 9.76, 9.96], "In11": [4.31, 0.9, 9.49], "In22": [9.78, 9.9, 6.71], "In25": [1.87, 6.45, 3.95], "In29": [1.81, 6.78, 10.43], "In38": [1.34, 0.87, 10.8], "O43": [9.75, 5.56, 10.49], "O48": [2.77, 8.36, 4.11], "O51": [0.14, 7.29, 3.09], "O57": [3.75, 6.31, 10.39], "O70": [0.78, 10.32, 0.57], "O79": [0.21, 10.71, 3.36], "O92": [0.42, 8.03, 0.27], "O100": [0.5, 11.05, 9.07], "O101": [2.62, 8.69, 0.66], "B105": [1.32, 9.07, 0.63]}}, {"charge": "0", "unpaired_electrons": 0, "lowest_of_the_charges_tried_at_fermi_levels": "above 0.82 eV", "formation_energy_in_r2scan_ev": -0.96, "bonds_of_the_added_B": "O at 1.35, O at 1.36, O at 1.43 Å", "unpaired_electrons_tried_in_either_method": [0], "starts": {"HSE06": 1, "r²SCAN": 7}, "largest_force_ev_per_angstrom": 0.036, "relaxed_positions_of_atoms_that_moved_over_0.15_angstrom": {"In10": [10.23, 9.75, 9.96], "In11": [4.31, 0.87, 9.46], "In21": [1.47, 9.81, 4.79], "In22": [9.82, 9.91, 6.7], "In29": [1.79, 6.77, 10.49], "In38": [1.35, 0.86, 10.79], "O43": [9.73, 5.56, 10.5], "O48": [2.7, 8.46, 3.78], "O51": [0.08, 7.13, 3.17], "O57": [3.73, 6.3, 10.4], "O61": [9.88, 8.61, 8.27], "O70": [0.78, 10.31, 0.56], "O79": [0.23, 10.72, 3.34], "O84": [0.4, 5.43, 5.27], "O92": [0.4, 8.01, 0.36], "O100": [0.49, 11.04, 9.05], "O101": [2.61, 8.7, 0.62], "B105": [1.32, 9.07, 0.64]}}, {"charge": "−1", "unpaired_electrons": 1, "carriers": "some spread over the cell", "bonds_of_the_added_B": "O at 1.35, O at 1.36, O at 1.42 Å", "atoms_with_most_spin": [{"atom": "In12", "spin": 0.02, "from_the_added_atom_angstrom": 7.3, "bonds": "O at 2.11, O at 2.11, O at 2.19, O at 2.29, O at 2.35, O at 2.52 Å"}], "unpaired_electrons_tried_in_either_method": [1], "starts": {"HSE06": 2, "r²SCAN": 10}, "largest_force_ev_per_angstrom": 0.033, "relaxed_positions_of_atoms_that_moved_over_0.15_angstrom": {"In10": [10.23, 9.75, 9.96], "In11": [4.32, 0.87, 9.43], "In21": [1.46, 9.81, 4.79], "In22": [9.81, 9.9, 6.69], "In29": [1.78, 6.77, 10.49], "In38": [1.35, 0.87, 10.79], "O43": [9.74, 5.56, 10.49], "O48": [2.7, 8.46, 3.78], "O51": [0.09, 7.13, 3.16], "O57": [3.73, 6.3, 10.4], "O61": [9.89, 8.6, 8.27], "O70": [0.78, 10.31, 0.56], "O79": [0.23, 10.71, 3.33], "O84": [0.4, 5.43, 5.28], "O92": [0.4, 8.02, 0.36], "O100": [0.5, 11.04, 9.06], "O101": [2.61, 8.7, 0.62], "B105": [1.32, 9.07, 0.64]}}]}